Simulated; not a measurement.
{"formula": "TlAg3S2", "space_group": "Pbcn", "property": "band gap", "method": {"name": "HSE06, without phonons or spin–orbit coupling, but for the values that name the coupling", "program": "dft", "known_error": "In our tests on 80 compounds of Cu or Ag, HSE06 missed the measured gap by 0.35 eV on average, and was usually too narrow."}, "notes": ["HSE06's band edges were sought on its k-mesh, at points where the ground state's bands lie at or near their edges, and where its own levels pointed to a narrower gap. So a place that symmetry doesn't fix is usually taken from those bands, and is only rough.", "The change that spin–orbit coupling makes to the gap is from HSE06 made self-consistent with it.", "Coordinates of k are in the reciprocal axes of the conventional cell."], "values": {"band_gap_eV": 1.41, "gap_type": "indirect", "valence_top_at": "near k = (0, 0, 0.3)", "conduction_bottom_at": "Γ", "least_direct_gap_eV": 1.47, "least_direct_gap_at": "Γ", "band_gap_with_spin_orbit_eV": 1.31, "least_direct_gap_with_spin_orbit_eV": 1.37}, "structure": {"cell": {"a": 8.414, "b": 8.865, "c": 6.978}, "sites": [["Tl", "4c", 0, 0.0834, 0.25], ["Ag", "4c", 0, 0.6704, 0.25], ["Ag", "8d", 0.1747, 0.4028, 0.1114], ["S", "8d", 0.1806, 0.3282, 0.4797]], "relaxed_in": "r²SCAN", "starting_structure": "a measured one from the Crystallography Open Database"}, "ground_state": {"method": "r²SCAN", "program": "dft", "energy_above_hull_meV_per_atom": 17, "band_gap_eV": 0.99, "band_gap_with_spin_orbit_eV": 0.89, "magnetic_order": "none"}, "notes_on_the_results": {"notes": ["At their nearest, the two edges' k-points lie 0.27 Å⁻¹ apart."]}, "run_times": {"this_property": ["HSE06 single point with band energies (24 atoms, 36 k-points, bands at 7 k-points): 44 s on 32 vCPUs (AMD EPYC).", "HSE06 single point with band energies (24 atoms, 8 k-points, bands at 1 k-point): 27 s on 16 vCPUs (AMD EPYC).", "HSE06 single point (24 atoms, 36 k-points): 41 s on 32 vCPUs (AMD EPYC).", "HSE06+SOC single point with band energies (24 atoms, 8 k-points, bands at 1 k-point): 79 s on 32 vCPUs (AMD EPYC).", "Together these used 95 vCPU-minutes."]}}